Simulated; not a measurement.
{"material": "amorphous Si₀.₉Hf₀.₁O₁.₄₅N₀.₃₆ on 4H-SiC", "family": "amorphous insulators on GaN and silicon carbide", "design": {"channel": "4H-SiC", "host": "Si", "guest": "Hf", "share": 0.1, "nitrogen": 0.2}, "what": "one cell of amorphous Si₀.₉Hf₀.₁O₁.₄₅N₀.₃₆", "formula": "Hf4N14O59Si36", "method": "Quenched from the melt with the learned potential PET-MAD, which also gave the vibrations, and relaxed with its cell in r²SCAN (our DFT code). The gap with vibrations is from one snapshot, so its difference from the gap at rest is noisy. A gap is at Γ. It passes over one filled level for every 20 anions, and up to as many empty ones that are spread over fewer than ten atoms. The optical permittivity is from r²SCAN in VASP.", "check_against_measurements": {"summary": "Barriers for holes were compared with 18 photoemission values from three groups, mostly of simple oxides on GaN. A change of insulator within one group's values was 0.63 eV off, against 1.03 eV for predicting no change, but among the metal oxides alone it was hardly better than predicting no change. Barriers for electrons failed the same check (1.6 eV off, no better than no change), and oxynitrides, the interface's own dipole and the other properties are unchecked.", "properties": {"barrier for holes": {"bar": "missed, with an error in a change of 0.63 eV, where 0.5 was allowed and predicting no change gives 1.03", "least_change_taken_as_resolved": "0.65 eV"}}, "failed": {"barrier for electrons": "an error in a change of 1.63 eV, against a bar of 0.50 and 1.60 for predicting no change"}}, "known_limit": "Against 12 measured cases on GaN and SiC, ten of this method's conduction edges were within about 0.8 eV, as often high as low. MgO's was about 3 eV too low, and that of an oxide of Al and Ti 1.5 eV too high. So a change in the barrier for electrons between insulators was no better than predicting none.", "caveats": ["By our own rule, a cell is partly crystallised if its cations' strongest Bragg peak is over half a perfect crystal's. Glassy ones have 0.15 to 0.4 of it, and some lie between.", "The hybrid's gaps of these glasses can miss those of real films by about 2 eV either way. Silica's is 9.9 eV against a measured 8.9 (Afanas'ev and Stesmans, 2000), and MgO's barriers on GaN are 2.3 eV for holes and 0.1 for electrons, against a measured 1.2 and 2.8 (Supardan and colleagues, 2019)."], "quench_ps": 13.8, "partly_crystallised": false, "density_g_cm3": 2.939, "optical_permittivity_zz": 2.571, "gap_ev": {"r2scan": 4.543, "hse06": 5.507, "dielectric_dependent_pbe0": 7.609, "dielectric_dependent_pbe0_with_vibrations": 7.395}, "cations": {"Hf": {"anions_around": 5.0, "median_bond_angstrom": 2.035}, "Si": {"anions_around": 3.972, "median_bond_angstrom": 1.633}}, "largest_force_left_ev_angstrom": 0.042, "structure_from_learned_potential": {"lattice_angstrom": [[11.807, 0.0, 0.0], [0.0, 11.807, 0.0], [0.0, 0.0, 11.807]], "sites_fractional": [["O", 0.7142, 0.8841, 0.2556], ["O", 0.5722, 0.0533, 0.3443], ["O", 0.078, 0.4247, 0.6961], ["Si", 0.0154, 0.6416, 0.9589], ["Si", 0.5031, 0.1601, 0.5685], ["O", 0.1475, 0.6553, 0.9951], ["N", 0.8102, 0.1559, 0.7654], ["Si", 0.5207, 0.9576, 0.4295], ["Si", 0.4264, 0.5053, 0.2316], ["N", 0.0339, 0.2025, 0.0399], ["Si", 0.1853, 0.3976, 0.6108], ["O", 0.5651, 0.618, 0.9317], ["O", 0.8493, 0.3343, 0.5196], ["Si", 0.9053, 0.2519, 0.0885], ["Si", 0.542, 0.3202, 0.3636], ["Si", 0.6113, 0.4055, 0.7405], ["Si", 0.0834, 0.9, 0.3482], ["O", 0.0697, 0.5291, 0.2623], ["Si", 0.4261, 0.5231, 0.6464], ["O", 0.6671, 0.5326, 0.7628], ["N", 0.4709, 0.5768, 0.5108], ["O", 0.6193, 0.8669, 0.4555], ["Si", 0.3362, 0.9469, 0.2708], ["Si", 0.1215, 0.0004, 0.6014], ["O", 0.9268, 0.3737, 0.1563], ["N", 0.9554, 0.9918, 0.8546], ["O", 0.244, 0.2911, 0.6667], ["Hf", 0.1952, 0.3905, 0.3237], ["O", 0.4769, 0.2527, 0.4692], ["O", 0.6108, 0.0172, 0.7448], ["O", 0.3794, 0.8861, 0.7359], ["N", 0.1549, 0.244, 0.2556], ["O", 0.8488, 0.5628, 0.2579], ["O", 0.8106, 0.7481, 0.3926], ["O", 0.8823, 0.5231, 0.6543], ["Si", 0.7478, 0.219, 0.8812], ["Si", 0.5064, 0.1152, 0.2411], ["N", 0.4809, 0.406, 0.6995], ["O", 0.6116, 0.6804, 0.3396], ["O", 0.1528, 0.9069, 0.6984], ["N", 0.3817, 0.745, 0.9869], ["O", 0.6288, 0.762, 0.7767], ["Si", 0.9613, 0.8982, 0.9653], ["O", 0.3882, 0.8811, 0.1622], ["O", 0.3742, 0.0777, 0.2479], ["O", 0.8112, 0.9859, 0.6497], ["N", 0.653, 0.1666, 0.5854], ["O", 0.0149, 0.0728, 0.6527], ["Si", 0.9484, 0.5065, 0.1818], ["Si", 0.3466, 0.5597, 0.4292], ["O", 0.5275, 0.9312, 0.9733], ["O", 0.9744, 0.9586, 0.289], ["Si", 0.2002, 0.6327, 0.5849], ["O", 0.6921, 0.3859, 0.6196], ["O", 0.9599, 0.7646, 0.9373], ["O", 0.4081, 0.8985, 0.3773], ["O", 0.674, 0.2987, 0.4007], ["Hf", 0.0931, 0.0818, 0.9227], ["Si", 0.3994, 0.8794, 0.0278], ["O", 0.5133, 0.2503, 0.2494], ["Hf", 0.8364, 0.9892, 0.2021], ["N", 0.2391, 0.1264, 0.8277], ["O", 0.6622, 0.3145, 0.8307], ["Si", 0.7217, 0.2775, 0.5254], ["N", 0.2774, 0.5176, 0.6273], ["O", 0.229, 0.7342, 0.8132], ["O", 0.4218, 0.1677, 0.6779], ["O", 0.2689, 0.7501, 0.5996], ["O", 0.378, 0.6137, 0.3051], ["O", 0.9644, 0.5998, 0.4383], ["O", 0.8618, 0.9208, 0.0574], ["Si", 0.5827, 0.6345, 0.7967], ["Si", 0.0074, 0.5392, 0.7113], ["Si", 0.0801, 0.632, 0.3677], ["Si", 0.8366, 0.6139, 0.3865], ["N", 0.2015, 0.611, 0.4403], ["O", 0.3159, 0.9645, 0.9623], ["Si", 0.2605, 0.8238, 0.7146], ["Si", 0.2659, 0.6736, 0.9291], ["O", 0.6817, 0.1168, 0.9483], ["Si", 0.1467, 0.2049, 0.1274], ["O", 0.461, 0.6313, 0.7316], ["Si", 0.7144, 0.0804, 0.683], ["O", 0.483, 0.0267, 0.539], ["O", 0.9954, 0.5701, 0.8439], ["O", 0.8454, 0.1557, 0.1672], ["Si", 0.8021, 0.4611, 0.5656], ["Si", 0.2846, 0.1659, 0.6955], ["O", 0.3376, 0.5544, 0.9358], ["Si", 0.9063, 0.0463, 0.7342], ["O", 0.0689, 0.7626, 0.3282], ["N", 0.4542, 0.1546, 0.948], ["O", 0.0924, 0.9393, 0.481], ["O", 0.5771, 0.0709, 0.133], ["O", 0.0825, 0.9437, 0.0165], ["O", 0.9584, 0.5753, 0.0648], ["O", 0.2021, 0.9353, 0.2867], ["Si", 0.4481, 0.6125, 0.9995], ["O", 0.4817, 0.5586, 0.1182], ["O", 0.1336, 0.3783, 0.4857], ["O", 0.3197, 0.4259, 0.2023], ["Si", 0.5591, 0.0825, 0.9975], ["Si", 0.5872, 0.565, 0.416], ["Hf", 0.5298, 0.8903, 0.8001], ["O", 0.0758, 0.6391, 0.6438], ["O", 0.333, 0.4237, 0.417], ["O", 0.2294, 0.0839, 0.5961], ["Si", 0.3272, 0.1049, 0.9404], ["O", 0.8314, 0.2763, 0.9737], ["N", 0.5392, 0.459, 0.3222], ["N", 0.7345, 0.5432, 0.4659], ["O", 0.2374, 0.1392, 0.0479], ["Si", 0.6865, 0.7964, 0.3568]]}, "structure_after_r2scan": {"lattice_angstrom": [[11.612, -0.307, -0.094], [-0.307, 11.7, 0.247], [-0.094, 0.247, 11.93]], "sites_fractional": [["O", 0.7061, 0.888, 0.2516], ["O", 0.5778, 0.0556, 0.3494], ["O", 0.0715, 0.4233, 0.7021], ["Si", 0.0167, 0.6499, 0.9574], ["Si", 0.4982, 0.1503, 0.564], ["O", 0.1509, 0.669, 0.9986], ["N", 0.8141, 0.1605, 0.7594], ["Si", 0.5239, 0.9524, 0.4318], ["Si", 0.4182, 0.5066, 0.2356], ["N", 0.047, 0.2195, 0.0425], ["Si", 0.1748, 0.3949, 0.6142], ["O", 0.5624, 0.593, 0.9297], ["O", 0.8489, 0.3422, 0.5288], ["Si", 0.9148, 0.2604, 0.0827], ["Si", 0.542, 0.3164, 0.3599], ["Si", 0.6099, 0.4053, 0.7404], ["Si", 0.0814, 0.9019, 0.3417], ["O", 0.0669, 0.5319, 0.2641], ["Si", 0.4246, 0.5211, 0.6481], ["O", 0.6697, 0.5361, 0.7588], ["N", 0.4698, 0.5726, 0.5115], ["O", 0.6248, 0.864, 0.4562], ["Si", 0.3403, 0.9339, 0.2648], ["Si", 0.1151, 0.9977, 0.5933], ["O", 0.9279, 0.3783, 0.1558], ["N", 0.9599, 0.0024, 0.8521], ["O", 0.235, 0.2881, 0.6709], ["Hf", 0.1829, 0.38, 0.3293], ["O", 0.4714, 0.2428, 0.4618], ["O", 0.6026, 0.0163, 0.7588], ["O", 0.3751, 0.893, 0.7426], ["N", 0.1596, 0.2283, 0.2644], ["O", 0.845, 0.5647, 0.2552], ["O", 0.8135, 0.7514, 0.3839], ["O", 0.8787, 0.5274, 0.6609], ["Si", 0.7592, 0.2226, 0.8745], ["Si", 0.5217, 0.1132, 0.2372], ["N", 0.4746, 0.4045, 0.7082], ["O", 0.6068, 0.6808, 0.3386], ["O", 0.1443, 0.8979, 0.6877], ["N", 0.3969, 0.7484, 0.9706], ["O", 0.6294, 0.7639, 0.7953], ["Si", 0.9601, 0.9049, 0.9627], ["O", 0.3809, 0.8538, 0.1655], ["O", 0.3902, 0.0615, 0.2261], ["O", 0.798, 0.9823, 0.6596], ["N", 0.6486, 0.1629, 0.5868], ["O", 0.0075, 0.0667, 0.6386], ["Si", 0.9451, 0.5125, 0.1815], ["Si", 0.3414, 0.5565, 0.4319], ["O", 0.5365, 0.9341, 0.9891], ["O", 0.9734, 0.9593, 0.278], ["Si", 0.2029, 0.6351, 0.5826], ["O", 0.6837, 0.3872, 0.6176], ["O", 0.9627, 0.7721, 0.9308], ["O", 0.4109, 0.8902, 0.3748], ["O", 0.675, 0.3015, 0.4029], ["Hf", 0.0945, 0.099, 0.9255], ["Si", 0.4051, 0.8753, 0.0351], ["O", 0.5195, 0.2494, 0.2452], ["Hf", 0.8344, 0.99, 0.1895], ["N", 0.2464, 0.125, 0.8328], ["O", 0.6682, 0.314, 0.827], ["Si", 0.7188, 0.2798, 0.5294], ["N", 0.2742, 0.5163, 0.6256], ["O", 0.2262, 0.7279, 0.8067], ["O", 0.4213, 0.1651, 0.6723], ["O", 0.2759, 0.7548, 0.5976], ["O", 0.3749, 0.6121, 0.3072], ["O", 0.9614, 0.5957, 0.4374], ["O", 0.8562, 0.9176, 0.05], ["Si", 0.5842, 0.6305, 0.7986], ["Si", 0.008, 0.5407, 0.716], ["Si", 0.0793, 0.6318, 0.3672], ["Si", 0.8347, 0.6159, 0.3809], ["N", 0.2015, 0.6149, 0.4412], ["O", 0.3207, 0.9631, 0.9746], ["Si", 0.2572, 0.8247, 0.7091], ["Si", 0.2669, 0.6765, 0.9257], ["O", 0.6959, 0.1158, 0.9467], ["Si", 0.1587, 0.206, 0.1332], ["O", 0.4627, 0.6323, 0.7282], ["Si", 0.7072, 0.079, 0.6898], ["O", 0.4793, 0.0145, 0.539], ["O", 0.0015, 0.5747, 0.8462], ["O", 0.8502, 0.1582, 0.1573], ["Si", 0.8006, 0.4666, 0.568], ["Si", 0.2839, 0.1646, 0.6971], ["O", 0.3281, 0.5538, 0.9398], ["Si", 0.9043, 0.0486, 0.7297], ["O", 0.0644, 0.7631, 0.3252], ["N", 0.4662, 0.1575, 0.9595], ["O", 0.0898, 0.9412, 0.472], ["O", 0.6043, 0.0786, 0.1376], ["O", 0.0797, 0.9576, 0.0205], ["O", 0.9551, 0.5847, 0.0644], ["O", 0.2045, 0.9355, 0.2822], ["Si", 0.4479, 0.6072, 0.9977], ["O", 0.4751, 0.565, 0.1225], ["O", 0.1187, 0.375, 0.4909], ["O", 0.3056, 0.4267, 0.2067], ["Si", 0.5729, 0.0843, 0.0033], ["Si", 0.5833, 0.563, 0.4174], ["Hf", 0.5226, 0.8821, 0.819], ["O", 0.0782, 0.6398, 0.641], ["O", 0.3216, 0.4192, 0.4212], ["O", 0.2266, 0.0852, 0.5969], ["Si", 0.3353, 0.1054, 0.9483], ["O", 0.8471, 0.2852, 0.9629], ["N", 0.5323, 0.4577, 0.3244], ["N", 0.7319, 0.545, 0.4647], ["O", 0.2444, 0.1446, 0.0496], ["Si", 0.6857, 0.7982, 0.3557]]}, "run_times": ["r²SCAN and HSE06 on the channel's crystal in our DFT code (8 atoms): 8 s on 16 vCPUs (Intel Xeon).", "melt, quench and vibrations of the glass with PET-MAD, 6 runs (113 atoms): 2,670 to 3,103 s each on 4 vCPUs (AMD EPYC).", "r²SCAN relaxation of the glass in our DFT code, 6 runs (113 atoms): 217 to 506 s each on 16 vCPUs (Intel Xeon).", "levels of the glass in our DFT code, once with HSE06 and twice with dielectric-dependent PBE0, 6 runs (113 atoms): 261 to 676 s each on 16 vCPUs (Intel Xeon).", "melt and quench of the insulator on the channel with PET-MAD, 10 runs (289 atoms): 1,515 to 3,102 s each on 16 vCPUs (AMD EPYC).", "r²SCAN relaxation of the stack in our DFT code, 10 runs (385 atoms): 220 to 1,001 s each on 16 vCPUs (Intel Xeon)."]}